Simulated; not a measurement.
{"guest": "I", "face": "hexagonal MoSi₂(10-11)", "about": "I in place of Si, from the face inwards. That bears on whether it gathers at the face of a growing film of MoSi2, or is buried in it. The face was cut from the crystal with a = 4.61, c = 6.60 Å, with Si outermost.", "method": "Plane-wave PAW DFT in VASP 6.6.1, with its usual datasets at 450 eV. rev-vdW-DF2 made the structures, from the proposals of the learned potential PET-MAD. RPBE, BEEF-vdW and r²SCAN+rVV10 are single points on those, with all lengths scaled to each one's own lattice. The face is an ideal one, in a small cell with no other defect, and energies are electronic unless they say otherwise. The slab is Mo18Si40, 10.2 Å thick with its lowest 18 atoms held, in a cell of 0.71 nm² by 23.8 Å. Its k-mesh is 3×3 for structures and 4×4 shifted for energies, which are extrapolated from a Gaussian smearing of 0.2 eV, and have a dipole correction. The slab's runs have no spin, and each state was tested for a magnet from one start in rev-vdW-DF2. Against rev-vdW-DF2's, lengths are +0.5% in RPBE, +0.0% in BEEF-vdW, -0.5% in r²SCAN+rVV10. The guest is counted from HI less ½ H2, in the gas, and the atom that it replaces from solid Si, which needn't be in equilibrium with this compound.", "search": "One Si atom was replaced in each of 4 of its planes. At each site, PET-MAD relaxed 32 starts up to 1.5 Å off the site, and DFT the lowest one or two that stayed within 2.4 Å of it and left the other atoms on theirs. Any structure in which whole planes of the film had slid was set aside, even if lower, since these values are for the unfaulted film. The guest may be lower between the atoms, on top of the face, or where a neighbour has filled the site, none of which is sought here, and nor is any barrier.", "known_errors": ["Our check against measurements, mostly quoted ones, had only lone atoms in pure metals, with no halogen and only two on a lattice site. It added the interstitials' zero-point energies. For the deepest H's energy against the enthalpy of solution in the bulk, in 14 cases (H), rev-vdW-DF2 was off by a mean 0.11 eV (24% of their mean size), and by 21% in the changes between them, which met our mark. The first figure is 42% in RPBE, 52% in BEEF-vdW and 23% in r²SCAN+rVV10. For the face's state against the deepest, beside the enthalpy of segregation, in 15 cases (C, S, Si and H), rev-vdW-DF2 was off by a mean 0.29 eV (23% of their mean size), and by 56% in the changes between them, which missed our mark. The first figure is 25% in RPBE, 25% in BEEF-vdW and 30% in r²SCAN+rVV10. Those on a lattice site were off by 0.70 eV (50%) and 0.75 eV (79%), against measurements that we had marked beforehand as weak.", "In random samples, the differences between a case's states and tops moved by a mean 0.01 eV (1% of their mean size) and at most 0.10 eV, in 174 cases, with two more k-points each way in rev-vdW-DF2. Lone atoms' formation energies then moved by a mean 0.01 eV (1% of their mean size) and at most 0.14 eV, in 171 cases. The Bader charges' grid wasn't tested.", "Our DFT code, a second code with its own datasets, differed on the energies between states and tops by a mean 0.02 eV (1% of their mean size) and at most 0.14 eV, in 122 cases, and in r²SCAN+rVV10 by a mean 0.02 eV (1% of their mean size) and at most 0.15 eV, in 122 cases. It didn't repeat the formation energies.", "On lattice sites, a larger slab moved those differences in rev-vdW-DF2 by a mean 0.11 eV (13% of their mean size) and at most 0.53 eV, in 18 cases, and the formation energies by a mean 0.09 eV (5% of their mean size) and at most 0.59 eV, in 20 cases.", "Between the atoms, a larger slab moved those differences in rev-vdW-DF2 by a mean 0.08 eV (4% of their mean size) and at most 0.37 eV, in 9 cases, and the formation energies by a mean 0.05 eV (4% of their mean size) and at most 0.20 eV, in 9 cases.", "With three times the starts, on the same potential, 1 of 119 states and 1 of 15 tops were new or over 0.05 eV lower."], "sites": [{"site_under_the_outermost_atoms_Å": 0.0, "the_guest_lies": "beside or over the vacancy, rather than in it", "formation_energy_eV": {"rev-vdW-DF2": -0.72, "RPBE": -0.25, "BEEF-vdW": -0.62, "r²SCAN+rVV10": -0.73, "range": "0.48 eV, 83% of their mean size", "signs": "agree"}, "energy_over_that_at_4.5_Å_eV": {"rev-vdW-DF2": -4.94, "RPBE": -5.26, "BEEF-vdW": -5.33, "r²SCAN+rVV10": -5.48, "range": "0.54 eV, 10% of their mean size", "signs": "agree"}, "in_rev-vdW-DF2": {"move_off_the_site_Å": 2.11, "height_over_the_clean_face's_outermost_atoms_Å": 1.34, "nearest_neighbours_Å": {"Si": [2.65], "Mo": [2.88]}, "bader_charge_e": -0.35, "largest_move_of_a_film_atom_Å": 0.19, "it_and_its_neighbours_Å": "I 0.00 0.00 1.34; Si 1.76 0.42 -0.59; Mo -0.15 -1.33 -1.21"}}, {"site_under_the_outermost_atoms_Å": 0.6, "the_guest_lies": "beside or over the vacancy, rather than in it", "formation_energy_eV": {"rev-vdW-DF2": -0.7, "RPBE": -0.08, "BEEF-vdW": -0.5, "r²SCAN+rVV10": -0.68, "range": "0.62 eV, 127% of their mean size", "signs": "agree"}, "energy_over_that_at_4.5_Å_eV": {"rev-vdW-DF2": -4.93, "RPBE": -5.09, "BEEF-vdW": -5.21, "r²SCAN+rVV10": -5.43, "range": "0.50 eV, 10% of their mean size", "signs": "agree"}, "in_rev-vdW-DF2": {"move_off_the_site_Å": 1.69, "height_over_the_clean_face's_outermost_atoms_Å": 0.65, "nearest_neighbours_Å": {"Mo": [2.78, 2.83], "Si": [3.29]}, "bader_charge_e": -0.33, "largest_move_of_a_film_atom_Å": 1.07, "it_and_its_neighbours_Å": "I 0.00 0.00 0.65; Mo 1.07 -0.95 -1.74; Mo -2.10 -0.60 -1.16; Si 2.83 1.67 0.41"}}, {"site_under_the_outermost_atoms_Å": 2.7, "the_guest_lies": "in the site", "formation_energy_eV": {"rev-vdW-DF2": 3.67, "RPBE": 4.46, "BEEF-vdW": 4.14, "r²SCAN+rVV10": 4.17, "range": "0.79 eV, 19% of their mean size", "signs": "agree"}, "energy_over_that_at_4.5_Å_eV": {"rev-vdW-DF2": -0.56, "RPBE": -0.55, "BEEF-vdW": -0.57, "r²SCAN+rVV10": -0.59, "range": "0.04 eV, 7% of their mean size", "signs": "agree"}, "in_rev-vdW-DF2": {"move_off_the_site_Å": 0.22, "height_over_the_clean_face's_outermost_atoms_Å": -2.51, "nearest_neighbours_Å": {"Mo": [2.59, 2.59, 2.68, 2.73, 3.02], "Si": [2.83, 2.87, 2.89, 2.98, 2.99, 3.04, 3.14]}, "bader_charge_e": -0.31, "largest_move_of_a_film_atom_Å": 0.68, "it_and_its_neighbours_Å": "I 0.00 0.00 -2.51; Mo 2.52 -0.59 -2.37; Mo -1.39 2.00 -1.62; Mo 0.04 -2.52 -1.59; Mo -1.73 0.60 -4.53; Si -1.89 -1.92 -3.38; Si 0.05 2.41 -4.07; Si -1.68 -0.41 -0.20; Si 1.40 -2.14 -4.04; Si 1.27 -0.74 0.10; Mo 1.41 0.34 -5.16; Si 1.22 1.79 -0.38; Si -3.12 0.19 -2.20"}}, {"site_under_the_outermost_atoms_Å": 4.5, "the_guest_lies": "in the site", "formation_energy_eV": {"rev-vdW-DF2": 4.22, "RPBE": 5.01, "BEEF-vdW": 4.71, "r²SCAN+rVV10": 4.75, "range": "0.79 eV, 17% of their mean size", "signs": "agree"}, "in_rev-vdW-DF2": {"move_off_the_site_Å": 0.11, "height_over_the_clean_face's_outermost_atoms_Å": -4.45, "nearest_neighbours_Å": {"Mo": [2.62, 2.64, 2.67, 2.7, 2.71], "Si": [2.78, 2.82, 2.82, 2.89, 2.92, 3.13]}, "bader_charge_e": -0.32, "largest_move_of_a_film_atom_Å": 0.46, "it_and_its_neighbours_Å": "I 0.00 0.00 -4.45; Mo 2.50 0.76 -4.56; Mo -1.45 -0.39 -2.28; Mo -2.54 0.50 -5.11; Mo 1.31 -2.02 -5.66; Mo -0.03 2.43 -5.65; Si -0.12 -2.51 -3.28; Si -1.25 -1.65 -6.36; Si -1.49 2.11 -3.31; Si 1.35 0.48 -6.95; Si 1.07 0.36 -1.75; Si 2.41 -1.64 -3.30"}}], "doubts": ["Some of these results are doubtful; see the notes after them."], "notes_on_the_results": {"doubts": ["The state at 2.7 Å isn't the lowest that was found. A structure with one of the film's atoms moved by over 1.5 Å lies 1.28 eV lower, in rev-vdW-DF2 on the structures' mesh, and such structures weren't sought for themselves."]}, "run_times": ["rev-vdW-DF2 single points on a crystal at several volumes in VASP, 2 runs (2 to 9 atoms): 395 to 502 s each on 16 vCPUs (AMD EPYC, Intel Xeon).", "RPBE single points on a crystal at several volumes in VASP, 2 runs (2 to 9 atoms): 23 to 166 s each on 16 vCPUs (AMD EPYC, Intel Xeon).", "BEEF-vdW single points on a crystal at several volumes in VASP, 2 runs (2 to 9 atoms): 395 to 733 s each on 16 vCPUs (AMD EPYC).", "r²SCAN+rVV10 single points on a crystal at several volumes in VASP, 2 runs (2 to 9 atoms): 367 to 584 s each on 16 vCPUs (AMD EPYC).", "a search with the learned potential PET-MAD, 5 runs (58 atoms): 49 to 127 s each on 16 vCPUs (AMD EPYC).", "rev-vdW-DF2 relaxation of a slab in VASP, with the learned potential PET-MAD choosing the steps, 11 runs (58 atoms): 401 to 1,528 s each on 16 vCPUs (AMD EPYC, Intel Xeon).", "rev-vdW-DF2 single point on a slab in VASP, with Bader's charges by critic2, 5 runs (58 atoms): 369 to 553 s each on 16 vCPUs (AMD EPYC, Intel Xeon).", "RPBE, BEEF-vdW and r²SCAN+rVV10 single points on a slab in VASP, 5 runs (58 atoms): 1,349 to 2,260 s each on 16 vCPUs (AMD EPYC, Intel Xeon).", "rev-vdW-DF2 test for spin in VASP, 5 runs (58 atoms): 737 to 1,293 s each on 16 vCPUs (AMD EPYC, Intel Xeon).", "rev-vdW-DF2 relaxation of a molecule, and its single points in four functionals, in VASP, 2 runs (2 atoms): 132 to 291 s each on 16 vCPUs (AMD EPYC, Intel Xeon)."]}